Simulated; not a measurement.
{"formula": "TiS5", "space_group": "Cmcm", "property": "optical response and colour of a metal", "method": {"name": "r²SCAN+rVV10", "program": "dft", "known_error": "In our tests on 21 metals, its reflectance near 633 nm missed the measured one by 4 percentage points in the median, but by 19 to 28 in copper, TiN and AuAl₂, and in an earlier test by 38 in VN."}, "notes": ["The spectrum is that of independent particles, without local fields or spin–orbit coupling. The free electrons' damping isn't calculated, but taken as 0.1 eV. The transitions between bands are smeared by 0.1 eV, and their lifetimes, which would smooth peaks and dips, are left out.", "A reflectance is a flat surface's at normal incidence, and the colour is that of its mirror reflection in daylight. They and ε are means over polarisations. The film is free-standing and has that mean ε, and the sunlight is AM1.5G. The sphere is far smaller than the wavelength, and a value for a range is a mean over photon energy. The dip is the lowest clear local minimum from 390 to 750 nm, and its place is only rough.", "Local fields would change ε most for light polarised perpendicular to its layers."], "caution": "Some of these results are doubtful; see the notes after them.", "values": {"unscreened_plasma_energy_of_free_electrons_eV": null, "polarisation_of_plasmon_and_onset": "none, as they are those of the mean ε", "lowest_plasmon_eV": null, "interband_onset_eV": null, "reflectance_percent": {"450 nm": 39, "550 nm": 40, "633 nm": 37, "650 nm": 37}, "permittivity_at_633_nm": {"ε1": 8.5, "ε2": 10}, "dip_in_reflectance": {"wavelength_nm": 650, "reflectance_percent": 37}, "interband_ε2": {"0.5 eV": 16, "0.75 eV": 12, "1 eV": 12, "1.25 eV": 12, "1.5 eV": 14, "2 eV": 10, "3 eV": 8.3, "5 eV": 9.1}, "colour_CIELAB": {"L*": 70, "a*": -5, "b*": 1, "C*": 5}, "sunlight_absorbed_by_an_opaque_piece_percent": 60, "daylight_through_a_10_nm_film_percent": 34, "width_of_hyperbolic_range_eV": 0.0, "absorption_of_a_small_sphere_in_water_um2_per_um3": {"400 to 700 nm": 11, "700 to 1350 nm": 2.8}, "mean_interband_ε2_from_800_to_2500_nm": 13}, "structure": {"cell": {"a": 3.345, "b": 12.825, "c": 11.354}, "sites": [["Ti", "4c", 0, 0.1802, 0.25], ["S", "4c", 0, 0.8197, 0.25], ["S", "8f", 0, 0.2794, 0.0581], ["S", "8f", 0, 0.436, 0.6595]], "relaxed_in": "r²SCAN+rVV10", "starting_structure": "a calculated one from the Open Quantum Materials Database"}, "ground_state": {"method": "r²SCAN+rVV10", "program": "dft", "energy_above_hull_meV_per_atom": 103, "magnetic_order": "none"}, "notes_on_the_results": {"notes": ["In this method it is a semimetal, whose few free carriers depend on how the Fermi level is smeared. Their plasma energy comes out about 0.4 eV (0.7 along a, 0.0 along b and 0.4 along c), which is too rough to count as a value, and the plasmon gets none either.", "Up to 8 eV, the mean ε₂ of the transitions between bands has local peaks of 16 at 1.6 eV, 15 at 2.4 eV and 9.5 at 4.8 eV. It is already over 1 at 0.3 eV, the lowest energy that is looked at, so no onset is given.", "At 633 nm, by axis, ε is 7.3 + 15i along a, 9.2 + 0.85i along b and 9.2 + 14i along c. Depending on the polarisation, it reflects 44% along a, 26% along b and 42% along c, a contrast of 19 points by the unrounded values.", "The absorption of a small sphere of it in water has no strong, clear peak between 0.5 and 5 eV, but rises to 45 μm² per μm³ by 5 eV. The sphere's plasmon needs ε₁ near −3.5 and a small ε₂.", "From 6.25 eV to 7.67 eV, ε₁ is negative for one polarisation and positive for another, and that is the widest of several such stretches. But to count as hyperbolic it has to be larger in size than ε₂ in both, and no such range is 0.05 eV wide. Within that stretch it comes nearest at 6.87 eV, where ε is −0.95 + 3.6i along a, −0.42 + 2.0i along b and 1.2 + 4.4i along c.", "The remaining notes are on the crystal's structure and ground state.", "The ground state's bands, in r²SCAN+rVV10, touch or overlap only slightly, and that functional can close a real gap."]}, "run_times": {"this_property": ["r²SCAN+rVV10 single point with independent-particle optics (12 atoms, 225 k-points, 80 empty bands): 32 min on 4 vCPUs (AMD EPYC)."]}}